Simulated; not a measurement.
{"formula": "Ag2Cd3P10", "space_group": "R3m", "property": "self-trapping of a carrier as a small polaron", "of": {"carrier": "hole"}, "method": {"name": "r²SCAN supercell at one k-point, searched from several distortions in PBEsol, with the carrier's self-interaction avoided by taking its energy from an orbital of the distorted, neutral cell and its forces from a run with a twentieth of it", "program": "VASP 6.6.1, with our DFT code for the permittivities", "known_error": "In 34 cases in oxides and halides, of which only three were free holes, it agreed with measurement on whether a carrier traps itself."}, "notes": ["Only a few of the crystal's bonds and sites were distorted, so a trap elsewhere isn't ruled out.", "The remaining notes are on the crystal's structure and ground state.", "The gap in r²SCAN is typically 20 to 30% too narrow, by our tests."], "structure": {"cell": {"a": 7.642, "c": 18.471}, "sites": [["Ag", "3a", 0, 0, 0], ["Ag", "3a", 0, 0, 0.4004], ["Cd", "9b", 0.1288, 0.8712, 0.8713], ["P", "3a", 0, 0, 0.5343], ["P", "9b", 0.1598, 0.8402, 0.7293], ["P", "9b", 0.1773, 0.8227, 0.2408], ["P", "9b", 0.1782, 0.8218, 0.3592]], "relaxed_in": "r²SCAN", "starting_structure": "a guess, made by putting other elements into another crystal's structure, and relaxing or resizing it with learned potentials"}, "values": {"trapping_energy_eV": 0.0}, "ground_state": {"method": "r²SCAN", "program": "our DFT code", "energy_above_hull_meV_per_atom": 0, "magnetic_order": "none"}, "notes_on_the_results": {"notes": ["The supercell has 60 atoms, and its images lie 10.8 Å apart. In that cell, at one mean-value k-point, away from Γ, VASP relaxed five starting distortions with PBEsol, in which none bound the hole, and then the likeliest of them with r²SCAN. In r²SCAN, at that k-point, the undistorted cell's highest filled orbital is 64% on P, 26% on Ag and 10% on Cd, counting only what lies within spheres about the atoms.", "No self-trapped hole was found. From the likeliest starting structure it spread too far to count as localised in both functionals, even when the forces that it exerts on the atoms were artificially increased. So the trapping energy is given as 0. A large polaron, wider than the cell, isn't ruled out.", "A starting distortion around a single atom was calculated for P and Cd, and for no other element. A lower state may have been missed, since the starting structures covered none of the two sites of Ag."]}, "run_times": {"this_property": ["Our DFT code, r²SCAN single point (15 atoms, 3×3×3 k-mesh): 4 s on 4 vCPUs (AMD EPYC).", "Our DFT code, r²SCAN DFPT Γ-point phonons, permittivity and Born charges with their ground state (15 atoms, 4×4×4 k-mesh, further k-points of its own for the field's response): 64 s on 16 vCPUs (Intel Xeon)."]}}